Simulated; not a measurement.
{"guest": "Nb", "face": "CoSi₂(111)", "about": "Nb in place of Si, from the face inwards. That bears on whether it gathers at the face of a growing film of CoSi2, or is buried in it. The face was cut from the crystal with a = 5.35 Å, with Si outermost. ", "method": "Plane-wave PAW DFT in VASP 6.6.1, with its usual datasets at 450 eV. rev-vdW-DF2 made the structures, from the proposals of the learned potential PET-MAD. RPBE, BEEF-vdW and r²SCAN+rVV10 are single points on those, with all lengths scaled to each one's own lattice. The face is an ideal one, in a small cell with no other defect, and energies are electronic unless they say otherwise. The slab is Co16Si32, 10.7 Å thick with its lowest 12 atoms held, in a cell of 0.50 nm² by 24.3 Å. Its k-mesh is 3×3 for structures and 5×5 for energies, which are extrapolated from a Gaussian smearing of 0.2 eV, and have a dipole correction. The slab's runs have no spin, and each state was tested for a magnet from one start in rev-vdW-DF2. Against rev-vdW-DF2's, lengths are +0.7% in RPBE, +0.2% in BEEF-vdW, -0.7% in r²SCAN+rVV10. The guest is counted from solid Nb, and the atom that it replaces from solid Si, which needn't be in equilibrium with this compound.", "search": "One Si atom was replaced in each of 4 of its planes. At each site, PET-MAD relaxed 32 starts up to 1.5 Å off the site, and DFT the lowest one or two that stayed within 2.4 Å of it and left the other atoms on theirs. Any structure in which whole planes of the film had slid was set aside, even if lower, since these values are for the unfaulted film. The guest may be lower between the atoms, on top of the face, or where a neighbour has filled the site, none of which is sought here, and nor is any barrier.", "known_errors": ["Our check against measurements, mostly quoted ones, had only lone atoms in pure metals, with no halogen and only two on a lattice site. It added the interstitials' zero-point energies. For the deepest H's energy against the enthalpy of solution in the bulk, in 14 cases (H), rev-vdW-DF2 was off by a mean 0.11 eV (24% of their mean size), and by 21% in the changes between them, which met our mark. The first figure is 42% in RPBE, 52% in BEEF-vdW and 23% in r²SCAN+rVV10. For the face's state against the deepest, beside the enthalpy of segregation, in 15 cases (C, S, Si and H), rev-vdW-DF2 was off by a mean 0.29 eV (23% of their mean size), and by 56% in the changes between them, which missed our mark. The first figure is 25% in RPBE, 25% in BEEF-vdW and 30% in r²SCAN+rVV10. Those on a lattice site were off by 0.70 eV (50%) and 0.75 eV (79%), against measurements that we had marked beforehand as weak.", "In random samples, the differences between a case's states and tops moved by a mean 0.01 eV (1% of their mean size) and at most 0.10 eV, in 174 cases, with two more k-points each way in rev-vdW-DF2. Lone atoms' formation energies then moved by a mean 0.01 eV (1% of their mean size) and at most 0.14 eV, in 171 cases. The Bader charges' grid wasn't tested.", "Our DFT code, a second code with its own datasets, differed on the energies between states and tops by a mean 0.02 eV (1% of their mean size) and at most 0.14 eV, in 122 cases, and in r²SCAN+rVV10 by a mean 0.02 eV (1% of their mean size) and at most 0.15 eV, in 122 cases. It didn't repeat the formation energies.", "On lattice sites, a larger slab moved those differences in rev-vdW-DF2 by a mean 0.11 eV (13% of their mean size) and at most 0.53 eV, in 18 cases, and the formation energies by a mean 0.09 eV (5% of their mean size) and at most 0.59 eV, in 20 cases.", "Between the atoms, a larger slab moved those differences in rev-vdW-DF2 by a mean 0.08 eV (4% of their mean size) and at most 0.37 eV, in 9 cases, and the formation energies by a mean 0.05 eV (4% of their mean size) and at most 0.20 eV, in 9 cases.", "With three times the starts, on the same potential, 1 of 119 states and 1 of 15 tops were new or over 0.05 eV lower."], "sites": [{"site_under_the_outermost_atoms_Å": 0.0, "the_guest_lies": "beside or over the vacancy, rather than in it", "formation_energy_eV": {"rev-vdW-DF2": 0.87, "RPBE": 0.57, "BEEF-vdW": 0.58, "r²SCAN+rVV10": 0.93, "range": "0.36 eV, 49% of their mean size", "signs": "agree"}, "energy_over_that_at_6.1_Å_eV": {"rev-vdW-DF2": 0.43, "RPBE": 0.15, "BEEF-vdW": 0.08, "r²SCAN+rVV10": 0.31, "range": "0.35 eV, 144% of their mean size", "signs": "agree"}, "in_rev-vdW-DF2": {"move_off_the_site_Å": 2.01, "height_over_the_clean_face's_outermost_atoms_Å": -2.01, "nearest_neighbours_Å": {"Si": [2.49, 2.49, 2.49, 2.55, 2.55, 2.55, 2.61], "Co": [2.58, 2.58, 2.58, 2.75, 2.75, 2.75]}, "bader_charge_e": 0.91, "largest_move_of_a_film_atom_Å": 0.36, "it_and_its_neighbours_Å": "Nb 0.00 0.00 -2.01; Si 2.04 -1.18 -1.21; Si 0.00 2.36 -1.21; Si -2.04 -1.18 -1.21; Si -2.01 1.16 -3.06; Si 0.00 -2.32 -3.06; Si 2.01 1.16 -3.06; Co 0.00 -2.24 -0.72; Co 1.94 1.12 -0.72; Co -1.94 1.12 -0.72; Si 0.00 0.00 -4.62; Co 0.00 2.19 -3.67; Co 1.90 -1.09 -3.67; Co -1.90 -1.09 -3.67"}}, {"site_under_the_outermost_atoms_Å": 1.5, "the_guest_lies": "in the site", "formation_energy_eV": {"rev-vdW-DF2": 0.49, "RPBE": 0.48, "BEEF-vdW": 0.56, "r²SCAN+rVV10": 0.6, "range": "0.12 eV, 23% of their mean size", "signs": "agree"}, "energy_over_that_at_6.1_Å_eV": {"rev-vdW-DF2": 0.05, "RPBE": 0.06, "BEEF-vdW": 0.06, "r²SCAN+rVV10": -0.01, "range": "0.07 eV, of values near zero", "signs": "too near zero to tell"}, "in_rev-vdW-DF2": {"move_off_the_site_Å": 0.2, "height_over_the_clean_face's_outermost_atoms_Å": -1.26, "nearest_neighbours_Å": {"Co": [2.34, 2.34, 2.34, 2.47], "Si": [2.63, 2.63, 2.63, 2.78, 2.78, 2.78]}, "bader_charge_e": 1.1, "largest_move_of_a_film_atom_Å": 0.17, "it_and_its_neighbours_Å": "Nb 0.00 0.00 -1.26; Co 1.95 -1.12 -0.60; Co 0.00 2.25 -0.60; Co -1.95 -1.12 -0.60; Co 0.00 0.00 -3.73; Si -1.97 1.14 0.07; Si 1.97 1.14 0.07; Si 0.00 -2.27 0.07; Si -1.90 -1.10 -2.97; Si 0.00 2.20 -2.97; Si 1.90 -1.10 -2.97"}}, {"site_under_the_outermost_atoms_Å": 4.5, "the_guest_lies": "in the site", "formation_energy_eV": {"rev-vdW-DF2": 0.47, "RPBE": 0.45, "BEEF-vdW": 0.53, "r²SCAN+rVV10": 0.65, "range": "0.20 eV, 38% of their mean size", "signs": "agree"}, "energy_over_that_at_6.1_Å_eV": {"rev-vdW-DF2": 0.02, "RPBE": 0.03, "BEEF-vdW": 0.02, "r²SCAN+rVV10": 0.04, "range": "0.02 eV, of values near zero", "signs": "too near zero to tell"}, "in_rev-vdW-DF2": {"move_off_the_site_Å": 0.1, "height_over_the_clean_face's_outermost_atoms_Å": -4.44, "nearest_neighbours_Å": {"Co": [2.38, 2.38, 2.38, 2.41], "Si": [2.73, 2.73, 2.73, 2.73, 2.73, 2.73]}, "bader_charge_e": 1.12, "largest_move_of_a_film_atom_Å": 0.25, "it_and_its_neighbours_Å": "Nb 0.00 0.00 -4.44; Co 1.95 -1.13 -3.67; Co 0.00 2.25 -3.67; Co -1.95 -1.13 -3.67; Co 0.00 0.00 -6.84; Si 1.90 -1.10 -6.05; Si -1.90 -1.10 -6.05; Si 0.00 2.20 -6.05; Si 1.92 1.11 -2.85; Si 0.00 -2.22 -2.85; Si -1.93 1.11 -2.85"}}, {"site_under_the_outermost_atoms_Å": 6.1, "the_guest_lies": "in the site", "formation_energy_eV": {"rev-vdW-DF2": 0.44, "RPBE": 0.42, "BEEF-vdW": 0.5, "r²SCAN+rVV10": 0.61, "range": "0.19 eV, 39% of their mean size", "signs": "agree"}, "in_rev-vdW-DF2": {"move_off_the_site_Å": 0.03, "height_over_the_clean_face's_outermost_atoms_Å": -6.06, "nearest_neighbours_Å": {"Co": [2.37, 2.37, 2.37, 2.42], "Si": [2.73, 2.73, 2.73, 2.73, 2.73, 2.73]}, "bader_charge_e": 1.12, "largest_move_of_a_film_atom_Å": 0.18, "it_and_its_neighbours_Å": "Nb 0.00 0.00 -6.06; Co -1.94 1.12 -6.82; Co 1.94 1.12 -6.82; Co 0.00 -2.24 -6.82; Co 0.00 0.00 -3.64; Si 1.90 1.10 -4.44; Si 0.00 -2.19 -4.44; Si -1.90 1.10 -4.44; Si 0.00 2.22 -7.66; Si -1.92 -1.11 -7.66; Si 1.92 -1.11 -7.66"}}], "run_times": ["rev-vdW-DF2 single points on a crystal at several volumes in VASP, 3 runs (1 to 3 atoms): 382 to 395 s each on 16 vCPUs (AMD EPYC).", "RPBE single points on a crystal at several volumes in VASP, 3 runs (1 to 3 atoms): 23 to 37 s each on 16 vCPUs (AMD EPYC, Intel Xeon).", "BEEF-vdW single points on a crystal at several volumes in VASP, 3 runs (1 to 3 atoms): 380 to 445 s each on 16 vCPUs (AMD EPYC).", "r²SCAN+rVV10 single points on a crystal at several volumes in VASP, 3 runs (1 to 3 atoms): 96 to 367 s each on 16 vCPUs (AMD EPYC).", "a search with the learned potential PET-MAD, 5 runs (48 atoms): 38 to 59 s each on 16 vCPUs (AMD EPYC).", "rev-vdW-DF2 relaxation of a slab in VASP, with the learned potential PET-MAD choosing the steps, 7 runs (48 atoms): 300 to 587 s each on 16 vCPUs (AMD EPYC, Intel Xeon).", "rev-vdW-DF2 single point on a slab in VASP, with Bader's charges by critic2, 5 runs (48 atoms): 325 to 617 s each on 16 vCPUs (AMD EPYC, Intel Xeon).", "RPBE, BEEF-vdW and r²SCAN+rVV10 single points on a slab in VASP, 5 runs (48 atoms): 1,640 to 2,465 s each on 16 vCPUs (AMD EPYC, Intel Xeon).", "rev-vdW-DF2 test for spin in VASP, 5 runs (48 atoms): 543 to 902 s each on 16 vCPUs (AMD EPYC, Intel Xeon)."]}